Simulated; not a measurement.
{"molecule": "ZrF2Cl2", "what": "How dichlorodifluorozirconium ionises, takes up an electron and breaks into ions, in the gas", "formula": "Cl2F2Zr", "about": "Each species is calculated as one molecule in vacuum, in its lowest form found. Molecules are chosen to fill series, and some have never been made.", "series": ["The ions of MF2Cl2, in the gas", "The ions of ZrCl2X2, in the gas", "The ions of ZrF2X2, in the gas", "The ions of ZrFₙCl2, in the gas", "The ions of ZrF₄₋ₙClₙ, in the gas", "The ions of ZrF2Clₙ, in the gas", "Ions by the loss of F from MF2Cl2, in the gas", "Ions by the loss of X from ZrCl2X2, in the gas", "Ions by the loss of F from ZrF2X2, in the gas", "Ions by the loss of F from ZrF₄₋ₙClₙ, in the gas", "Ions by the loss of F from ZrF2Clₙ, in the gas", "Ions by the loss of Cl from MF2Cl2, in the gas", "Ions by the loss of Cl from ZrCl2X2, in the gas", "Ions by the loss of X from ZrF2X2, in the gas", "Ions by the loss of Cl from ZrFₙCl2, in the gas", "Ions by the loss of Cl from ZrF₄₋ₙClₙ, in the gas"], "method": {"program": "PySCF 2.15.1, with density fitting. Our own code converges most of its orbitals, by direct minimisation, moves the atoms, and does some of its sums in a faster order.", "structures": "Relaxed in ωB97X-D3(BJ) and def2-TZVP (def2-SVP on C and H past 12 atoms), with core potentials beyond Kr, and with diffuse s and p functions for an anion. Differences of its forces gave the harmonic vibrations. Hirshfeld's charges and spins rest on spherical, spin-restricted Hartree–Fock atoms in their ground configurations, with fractional fillings.", "search": "A neutral's shapes, conformers and spins were searched with the learned potential OrbMol-v2, and then with DFT. Each ion was relaxed in its likely spins, first in def2-SVP, from the neutral's structure, from forms that the potential proposed and, with up to 8 atoms, from stretched and bent ones. It's the lowest form that any start reached, even if its bonds changed. Other isomers weren't searched for, and may lie lower.", "energies": "Differences of single points on those structures, with all electrons and scalar relativity (X2C), in x2c-TZVPPall with diffuse s, p and d functions (on H, x2c-TZVPall with a diffuse s). Each electronic state is the lowest found in ωB97X-D3(BJ), and the other methods start from it. Open shells are unrestricted, and so is a singlet where that was found to lower it. The main method is ωB97M-V, whose VV10 term is added after convergence, and B2GP-PLYP is a double hybrid. Each species has the spin that is lowest in ωB97M-V, unless all three other functionals put another lower. PBE0, and r²SCAN more so, tend to spread a hole or an extra electron too widely, which makes such ions too stable. An anion counts only if it holds its electron, in ωB97M-V and at its own structure, since the energy of one that doesn't depends on the basis.", "CCSD(T)": "On BHandHLYP's determinant of the same state, in x2c-QZVPPall with diffuse s to f functions (on H, x2c-TZVPPall with diffuse s and p). The empty orbitals are cut to the natural ones with fillings over about 10⁻⁴, and MP2 adds the rest. The valence is correlated, with the outer core of groups 1 to 12 and the filled d shell of groups 13 and 14. It isn't extrapolated to a complete basis.", "shared_terms": "Every method's value includes the same spin–orbit shift, from two-component X2C with Boettger's screening, in a split-valence basis, with 30% exact and 70% non-collinear Slater exchange, whose spin part is scaled where a transition metal's spin would otherwise change. In tests that scaling itself lowered a state by up to 0.14 eV (2% of an ionisation energy), and which states had it isn't recorded. The shift can also miss much of a degenerate level's lowering, which matters most in small radicals of heavy metals. Adiabatic values and thresholds are for 0 K, with the same unscaled zero-point energies. Vertical ones have none. An affinity is positive where the anion lies below the neutral.", "neutrals_whose_search_was_refined_in_PBE0-D3(BJ)_in_dft": ["ZrF2Cl2", "ZrFCl2", "ZrF2Cl"]}, "checks_against_measurements": ["On 24 measured vertical ionisation energies of transition metals' compounds (d⁰ and d¹⁰ halides and oxides, metallocenes and two carbonyls), ωB97M-V is off by a mean of 0.22 eV (2.3%), which passes the limit of 5% that was set beforehand, as do its trends. Its mean signed error is -0.7%, and its largest is 0.64 eV. Its differences between related molecules are 32% off, and 27 of the 30 that are clearly not zero have the right sign. The other methods' mean errors are PBE0-D3(BJ) 3.5% on 24, r²SCAN-D4 4.2% on 24, B2GP-PLYP-D3(BJ) 4.2% on 24, CCSD(T) 1.6% on 16.", "On 23 measured adiabatic ionisation energies of transition metals' compounds (small oxides, carbonyls, Cp compounds and three monofluorides), ωB97M-V is off by a mean of 0.22 eV (2.9%), which passes the limit of 5% that was set beforehand, as do its trends. It had no case like this one, so this counts as unchecked.", "On 36 measured adiabatic electron affinities of transition metals' compounds (mostly oxides and carbonyls, with only two halides), ωB97M-V is off by a mean of 0.20 eV (9.8%), which passes the limit of 12% that was set beforehand, as do its trends. It had no case like this one, so this counts as unchecked.", "On 14 measured vertical detachment energies (two thirds of them of metal halides' closed-shell anions), ωB97M-V is off by a mean of 0.13 eV (2.7%), but that is too few to judge. It gave no value for 1 more. Its mean signed error is -2.0%, and its largest is 0.22 eV. Its differences between related molecules are 17% off, and 5 of the 5 that are clearly not zero have the right sign. The other methods' mean errors are PBE0-D3(BJ) 11.1% on 14, r²SCAN-D4 15.0% on 14, B2GP-PLYP-D3(BJ) 5.4% on 14, CCSD(T) 1.2% on 14.", "On 16 measured thresholds of dissociative ionisation (of halomethanes, three hydrides and three carbonyls), ωB97M-V is off by a mean of 0.25 eV (2.1%), which passes the limit of 3% that was set beforehand, as do its trends. It had no case like this one, so this counts as unchecked.", "Vertical affinities and the other thresholds have no check of their own."], "check_of_the_search": "120 of these molecules, of up to 25 atoms, were drawn at random and calculated again from other starts, with twice the search. Of 63 main-group ones, 59 kept their ionisation energies and adiabatic affinity within 0.05 eV (about 0.5% of an ionisation energy), and in 1 a value changed by over 0.2 eV or only one search found the ion. Of 57 with a transition metal, 54 kept their ionisation energies and adiabatic affinity within 0.05 eV (about 0.5% of an ionisation energy), and in none a value changed by over 0.2 eV or only one search found the ion.", "check_in_a_second_code": "Psi4 1.11 repeated ωB97M-V's single points for 56 small molecules drawn at random, from its own first guess and with no search for the electronic state. Of 99 adiabatic ionisation energies and affinities, 88 agree within 0.02 eV (about 0.2% of an ionisation energy, or 1% of an affinity), and 9 differ by over 0.1 eV. In 8 of those Psi4's total energies are the higher, as they would be if it stopped in a higher state. The median difference is 0.3 meV. ", "doubts": ["Some of these results are doubtful; see the notes after them."], "ionisation": {"vertical_ionisation_energy": {"eV": {"ωB97M-V": 12.24, "PBE0-D3(BJ)": 11.88, "r²SCAN-D4": 11.69, "B2GP-PLYP-D3(BJ)": 12.13, "CCSD(T)": 12.3}, "agreement": "They agree on its sign, and span 0.61 eV (5% of ωB97M-V's).", "of_which_eV": {"spin–orbit": -0.01}}, "adiabatic_ionisation_energy": {"eV": {"ωB97M-V": 11.39, "PBE0-D3(BJ)": 11.23, "r²SCAN-D4": 11.2, "B2GP-PLYP-D3(BJ)": 11.42, "CCSD(T)": 11.52}, "agreement": "They agree on its sign, and span 0.32 eV (3% of ωB97M-V's).", "of_which_eV": {"zero-point": 0.0, "spin–orbit": 0.0}}, "the_ion's_relaxation_from_the_neutral's_structure_in_ωB97M-V_eV": -0.85, "the_orbital_that_is_emptied_in_ωB97M-V": {"percent_on": {"Cl 3p": 98}, "rms_radius_Å": 2.2, "without_that_electron_it_is_a": "doublet"}}, "attachment": {"vertical_electron_affinity": {"eV": {"ωB97M-V": 0.32, "PBE0-D3(BJ)": 0.34, "r²SCAN-D4": 0.26, "B2GP-PLYP-D3(BJ)": 0.19, "CCSD(T)": 0.21}, "agreement": "They agree on its sign, and span 0.15 eV (47% of ωB97M-V's).", "of_which_eV": {"spin–orbit": 0.0}}, "adiabatic_electron_affinity": {"eV": {"ωB97M-V": 1.2, "PBE0-D3(BJ)": 1.14, "r²SCAN-D4": 1.12, "B2GP-PLYP-D3(BJ)": 1.12, "CCSD(T)": 1.14}, "agreement": "They agree on its sign, and span 0.08 eV (7% of ωB97M-V's).", "of_which_eV": {"zero-point": 0.03, "spin–orbit": 0.0}}, "anion's_vertical_detachment_energy": {"eV": {"ωB97M-V": 2.16, "PBE0-D3(BJ)": 2.15, "r²SCAN-D4": 2.05, "B2GP-PLYP-D3(BJ)": 2.09, "CCSD(T)": 2.12}, "agreement": "They agree on its sign, and span 0.11 eV (5% of ωB97M-V's).", "of_which_eV": {"spin–orbit": 0.0}}, "the_ion's_relaxation_from_the_neutral's_structure_in_ωB97M-V_eV": -0.85, "the_extra_electron's_orbital_in_the_relaxed_anion_in_ωB97M-V": {"percent_on": {"Zr 4d": 66, "Zr 5s": 18, "Cl 3p": 6, "beyond the free atoms' filled and partly filled shells": 6}, "rms_radius_Å": 1.7, "without_that_electron_it_is_a": "singlet"}}, "breaking": {"a_threshold_is": "The least energy that an electron has to bring, for two parts at rest in their lowest forms. An ion can appear later than that, since no barrier or rate of breaking is calculated, and attachment happens only at the molecule's resonances, which aren't calculated either. A negative threshold means that the step gives out energy. To break a bond into neutrals or an ion pair, an electron usually has to excite the molecule first, which can take several eV more than the energy given. Only the breaks that are listed were calculated, and another, such as one within a ligand or the loss of H2 or HX, may need less.", "breaks": [{"parts": [{"species": "ZrFCl2", "name": "dichlorofluorozirconium", "spins": {"ZrFCl2": "doublet", "ZrFCl2⁺": "singlet", "ZrFCl2⁻": "singlet"}, "in_ωB97M-V_eV": {"adiabatic ionisation energy": 7.91, "adiabatic electron affinity": 1.3}}, {"species": "F", "name": "fluorine atom", "spins": {"F": "doublet", "F⁺": "triplet", "F⁻": "singlet"}, "in_ωB97M-V_eV": {"adiabatic ionisation energy": 17.43, "adiabatic electron affinity": 3.34}}], "thresholds": [{"bond dissociation energy at 0 K": "ZrF2Cl2 → ZrFCl2 + F", "eV": {"ωB97M-V": 6.54, "PBE0-D3(BJ)": 6.43, "r²SCAN-D4": 6.58, "B2GP-PLYP-D3(BJ)": 6.56, "CCSD(T)": 6.59}, "agreement": "They agree on its sign, and span 0.16 eV (2% of ωB97M-V's).", "of_which_eV": {"zero-point": -0.07, "spin–orbit": 0.0}}, {"dissociative ionisation": "e⁻ + ZrF2Cl2 → ZrFCl2⁺ + F + 2 e⁻", "eV": {"ωB97M-V": 14.45, "PBE0-D3(BJ)": 14.3, "r²SCAN-D4": 14.4, "B2GP-PLYP-D3(BJ)": 14.45, "CCSD(T)": 14.52}, "agreement": "They agree on its sign, and span 0.22 eV (2% of ωB97M-V's).", "of_which_eV": {"zero-point": -0.05, "spin–orbit": 0.0}, "dissociation_energy_of_ZrF2Cl2⁺_into_these_in_ωB97M-V_eV": 3.06}, {"dissociative ionisation": "e⁻ + ZrF2Cl2 → ZrFCl2 + F⁺ + 2 e⁻", "eV": {"ωB97M-V": 23.97, "PBE0-D3(BJ)": 23.86, "r²SCAN-D4": 24.11, "B2GP-PLYP-D3(BJ)": 23.92, "CCSD(T)": 23.92}, "agreement": "They agree on its sign, and span 0.25 eV (1% of ωB97M-V's).", "of_which_eV": {"zero-point": -0.07, "spin–orbit": 0.0}, "dissociation_energy_of_ZrF2Cl2⁺_into_these_in_ωB97M-V_eV": 12.58}, {"dissociative attachment": "e⁻ + ZrF2Cl2 → ZrFCl2⁻ + F", "eV": {"ωB97M-V": 5.24, "PBE0-D3(BJ)": 5.3, "r²SCAN-D4": 5.54, "B2GP-PLYP-D3(BJ)": 5.3, "CCSD(T)": 5.23}, "agreement": "They agree on its sign, and span 0.31 eV (6% of ωB97M-V's).", "of_which_eV": {"zero-point": -0.08, "spin–orbit": 0.0}, "dissociation_energy_of_ZrF2Cl2⁻_into_these_in_ωB97M-V_eV": 6.44}, {"dissociative attachment": "e⁻ + ZrF2Cl2 → ZrFCl2 + F⁻", "eV": {"ωB97M-V": 3.21, "PBE0-D3(BJ)": 3.21, "r²SCAN-D4": 3.3, "B2GP-PLYP-D3(BJ)": 3.2, "CCSD(T)": 3.25}, "agreement": "They agree on its sign, and span 0.10 eV (3% of ωB97M-V's).", "of_which_eV": {"zero-point": -0.07, "spin–orbit": 0.0}, "dissociation_energy_of_ZrF2Cl2⁻_into_these_in_ωB97M-V_eV": 4.4}, {"ion pair": "e⁻ + ZrF2Cl2 → ZrFCl2⁺ + F⁻ + e⁻", "eV": {"ωB97M-V": 11.12, "PBE0-D3(BJ)": 11.08, "r²SCAN-D4": 11.11, "B2GP-PLYP-D3(BJ)": 11.1, "CCSD(T)": 11.18}, "agreement": "They agree on its sign, and span 0.10 eV (1% of ωB97M-V's).", "of_which_eV": {"zero-point": -0.05, "spin–orbit": 0.0}}]}, {"parts": [{"species": "ZrF2Cl", "name": "chlorodifluorozirconium", "spins": {"ZrF2Cl": "doublet", "ZrF2Cl⁺": "singlet", "ZrF2Cl⁻": "singlet"}, "in_ωB97M-V_eV": {"adiabatic ionisation energy": 7.91, "adiabatic electron affinity": 1.15}}, {"species": "Cl", "name": "chlorine atom", "spins": {"Cl": "doublet", "Cl⁺": "triplet", "Cl⁻": "singlet"}, "in_ωB97M-V_eV": {"adiabatic ionisation energy": 12.99, "adiabatic electron affinity": 3.59}}], "thresholds": [{"bond dissociation energy at 0 K": "ZrF2Cl2 → ZrF2Cl + Cl", "eV": {"ωB97M-V": 4.99, "PBE0-D3(BJ)": 4.97, "r²SCAN-D4": 5.05, "B2GP-PLYP-D3(BJ)": 5.03, "CCSD(T)": 5.0}, "agreement": "They agree on its sign, and span 0.08 eV (2% of ωB97M-V's).", "of_which_eV": {"zero-point": -0.05, "spin–orbit": -0.04}}, {"dissociative ionisation": "e⁻ + ZrF2Cl2 → ZrF2Cl⁺ + Cl + 2 e⁻", "eV": {"ωB97M-V": 12.9, "PBE0-D3(BJ)": 12.87, "r²SCAN-D4": 12.9, "B2GP-PLYP-D3(BJ)": 12.96, "CCSD(T)": 12.95}, "agreement": "They agree on its sign, and span 0.09 eV (1% of ωB97M-V's).", "of_which_eV": {"zero-point": -0.03, "spin–orbit": -0.04}, "dissociation_energy_of_ZrF2Cl2⁺_into_these_in_ωB97M-V_eV": 1.51}, {"dissociative ionisation": "e⁻ + ZrF2Cl2 → ZrF2Cl + Cl⁺ + 2 e⁻", "eV": {"ωB97M-V": 17.98, "PBE0-D3(BJ)": 17.94, "r²SCAN-D4": 18.08, "B2GP-PLYP-D3(BJ)": 17.91, "CCSD(T)": 17.9}, "agreement": "They agree on its sign, and span 0.18 eV (1% of ωB97M-V's).", "of_which_eV": {"zero-point": -0.05, "spin–orbit": -0.01}, "dissociation_energy_of_ZrF2Cl2⁺_into_these_in_ωB97M-V_eV": 6.59}, {"dissociative attachment": "e⁻ + ZrF2Cl2 → ZrF2Cl⁻ + Cl", "eV": {"ωB97M-V": 3.85, "PBE0-D3(BJ)": 3.96, "r²SCAN-D4": 4.12, "B2GP-PLYP-D3(BJ)": 3.89, "CCSD(T)": 3.76}, "agreement": "They agree on its sign, and span 0.36 eV (9% of ωB97M-V's).", "of_which_eV": {"zero-point": -0.07, "spin–orbit": -0.04}, "dissociation_energy_of_ZrF2Cl2⁻_into_these_in_ωB97M-V_eV": 5.04}, {"dissociative attachment": "e⁻ + ZrF2Cl2 → ZrF2Cl + Cl⁻", "eV": {"ωB97M-V": 1.41, "PBE0-D3(BJ)": 1.45, "r²SCAN-D4": 1.48, "B2GP-PLYP-D3(BJ)": 1.52, "CCSD(T)": 1.48}, "agreement": "They agree on its sign, and span 0.11 eV (8% of ωB97M-V's).", "of_which_eV": {"zero-point": -0.05, "spin–orbit": 0.0}, "dissociation_energy_of_ZrF2Cl2⁻_into_these_in_ωB97M-V_eV": 2.61}, {"ion pair": "e⁻ + ZrF2Cl2 → ZrF2Cl⁺ + Cl⁻ + e⁻", "eV": {"ωB97M-V": 9.32, "PBE0-D3(BJ)": 9.35, "r²SCAN-D4": 9.33, "B2GP-PLYP-D3(BJ)": 9.45, "CCSD(T)": 9.43}, "agreement": "They agree on its sign, and span 0.13 eV (1% of ωB97M-V's).", "of_which_eV": {"zero-point": -0.03, "spin–orbit": 0.0}}]}], "notes": ["In ωB97M-V the lowest dissociative ionisation here is e⁻ + ZrF2Cl2 → ZrF2Cl⁺ + Cl + 2 e⁻, at 12.90 eV. It's the lowest in the other methods too.", "In ωB97M-V the lowest dissociative attachment here is e⁻ + ZrF2Cl2 → ZrF2Cl + Cl⁻, at 1.41 eV. It's the lowest in the other methods too."]}, "structures": [{"species": "ZrF2Cl2", "spin": "singlet", "in_ωB97X-D3(BJ)": {"parts": [{"part": "Zr", "count": 1, "Hirshfeld_charge_e": 0.85}, {"part": "F", "count": 2, "distances_Å": {"Zr–F": 1.886}, "Hirshfeld_charge_e": -0.25}, {"part": "Cl", "count": 2, "distances_Å": {"Zr–Cl": 2.329}, "Hirshfeld_charge_e": -0.18}], "angles_degrees": {"Cl–Zr–Cl": [110], "Cl–Zr–F": [109, 110], "F–Zr–F": [109]}, "zero_point_energy_eV": 0.181, "harmonic_wavenumbers_cm⁻¹": "102 127 134 156 170 415 442 687 690", "atoms_Å": "Zr 0.000 0.000 0.000; F -0.222 1.352 -1.296; F 0.974 0.714 1.449; Cl 1.183 -1.780 -0.926; Cl -2.089 -0.714 0.741"}}, {"species": "ZrF2Cl2⁺", "spin": "doublet", "⟨S²⟩_in_ωB97M-V": 0.76, "starts_relaxed": {"by the learned potential": 22, "by DFT": 9}, "in_ωB97X-D3(BJ)": {"parts": [{"part": "Zr", "count": 1, "Hirshfeld_charge_e": 1.12, "Hirshfeld_spin": 0.0}, {"part": "F", "count": 2, "distances_Å": {"Zr–F": 1.849}, "Hirshfeld_charge_e": -0.19, "Hirshfeld_spin": 0.0}, {"part": "Cl", "count": 2, "distances_Å": {"Zr–Cl": 2.407}, "Hirshfeld_charge_e": 0.12, "Hirshfeld_spin": 0.5}], "angles_degrees": {"Cl–Zr–Cl": [67], "Cl–Zr–F": [116, 117], "F–Zr–F": [115]}, "zero_point_energy_eV": 0.177, "harmonic_wavenumbers_cm⁻¹": "86 97 108 160 202 294 409 745 758", "atoms_Å": "Zr 0.000 0.000 0.000; F -0.332 1.119 -1.433; F 0.962 0.772 1.377; Cl 0.508 -2.293 -0.525; Cl -1.766 -1.510 0.629"}}, {"species": "ZrF2Cl2⁻", "spin": "doublet", "⟨S²⟩_in_ωB97M-V": 0.75, "starts_relaxed": {"by the learned potential": 22, "by DFT": 10}, "in_ωB97X-D3(BJ)": {"parts": [{"part": "Zr", "count": 1, "Hirshfeld_charge_e": 0.43, "Hirshfeld_spin": 0.87}, {"part": "F", "count": 2, "distances_Å": {"Zr–F": 1.965}, "Hirshfeld_charge_e": -0.34, "Hirshfeld_spin": 0.02}, {"part": "Cl", "count": 2, "distances_Å": {"Zr–Cl": 2.454}, "Hirshfeld_charge_e": -0.37, "Hirshfeld_spin": 0.04}], "angles_degrees": {"Cl–Zr–Cl": [139], "Cl–Zr–F": [97], "F–Zr–F": [138]}, "zero_point_energy_eV": 0.147, "harmonic_wavenumbers_cm⁻¹": "64 111 130 138 151 305 338 560 575", "atoms_Å": "Zr 0.000 0.000 0.000; F -0.455 1.034 -1.608; F 0.965 0.271 1.690; Cl 1.635 -1.499 -1.049; Cl -2.260 -0.105 0.949"}}], "notes_on_the_results": {"doubts": ["The methods disagree on the spin of ZrFCl2⁻: the triplet is lower in r²SCAN-D4, by up to 0.02 eV. The relaxed ZrFCl2⁻ is taken as the singlet in every method."]}, "run_times": ["ωB97X-D3(BJ) relaxations of a neutral species, with its vibrations, and its single points in four functionals and with spin–orbit coupling, and its ions at that structure, its Hartree–Fock orbitals and its dipole in small fields, in PySCF, 5 runs (1 to 5 atoms): 14 to 488 s each on 4 vCPUs (AMD EPYC, Intel Xeon).", "CCSD(T) in a quadruple-zeta basis, in PySCF, 18 runs (4 to 5 atoms): 55 to 1,760 s each on 16 vCPUs (AMD EPYC, Intel Xeon).", "search over the ions' shapes, conformers and spins, with the learned potential OrbMol-v2, 3 runs (4 to 5 atoms): 16 to 26 s each on 4 vCPUs (AMD EPYC, Intel Xeon).", "ωB97X-D3(BJ) relaxations of a cation, with its vibrations, and its single points in four functionals and with spin–orbit coupling, in PySCF, 5 runs (1 to 5 atoms): 10 to 772 s each on 4 vCPUs (AMD EPYC).", "ωB97X-D3(BJ) relaxations of an anion, with its vibrations, and its single points in four functionals and with spin–orbit coupling, in PySCF, 5 runs (1 to 5 atoms): 13 to 809 s each on 4 vCPUs (AMD EPYC).", "CCSD(T) in a quadruple-zeta basis, in PySCF, 6 runs (1 atoms): 6 to 10 s each on 4 vCPUs (AMD EPYC)."]}